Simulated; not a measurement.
{"formula": "TlAgGeSe3", "space_group": "P2_1/m", "property": "electric field gradients and quadrupole couplings", "method": {"name": "r²SCAN+rVV10", "program": "dft", "known_error": "In our tests on 74 crystals, 83 quadrupole couplings of various elements lay typically 10% from the measured ones, and within 25% four times in five, though small ones can be far off."}, "notes": ["The gradients are for atoms at rest. Vzz is the tensor's principal value of largest size. A coupling is the size of eQVzz/h, for the isotope's tabulated quadrupole moment Q (Stone, IAEA, INDC(NDS)-0833, 2021). A site's number counts its element's sites in the structure's order.", "Spin–orbit coupling is left out, which can move the gradients at and beside Tl. In our tests it moved some heavy elements' by next to nothing, and Bi's in Bi₂Se₃ by over half.", "We haven't compared a gradient at Tl with measurement, so the known error doesn't cover it.", "The remaining notes are on the crystal's structure and ground state.", "r²SCAN+rVV10 puts Cu's and Ag's filled d levels too high, so such a compound's gap is typically 0.6 to 1.1 eV too narrow, and can close."], "caution": "Some of these results are doubtful; see the notes after them.", "structure": {"cell": {"a": 7.358, "b": 3.818, "c": 11.402, "beta": 97.45}, "sites": [["Tl", "2e", 0.1551, 0.25, 0.3234], ["Ag", "2e", 0.6336, 0.25, 0.0513], ["Ge", "2e", 0.3286, 0.25, 0.7131], ["Se", "2e", 0.1187, 0.25, 0.8491], ["Se", "2e", 0.6206, 0.25, 0.8214], ["Se", "2e", 0.7052, 0.25, 0.4223]], "relaxed_in": "r²SCAN+rVV10", "starting_structure": "a calculated one from the Alexandria database"}, "values": {"sites": {"Tl": {"Vzz_1e21_V_per_m2": -4.45, "asymmetry": 0.64}, "Ag": {"Vzz_1e21_V_per_m2": 5.57, "asymmetry": 0.45}, "Ge": {"Vzz_1e21_V_per_m2": -5.28, "asymmetry": 0.82, "Vzz_axis": "at 32° to its shortest bond (to Se)", "isotope": "73Ge", "quadrupole_coupling_size_MHz": 25.0, "highest_NQR_line_MHz": 3.93}, "Se1": {"Vzz_1e21_V_per_m2": 29.5, "asymmetry": 0.31}, "Se2": {"Vzz_1e21_V_per_m2": 29.0, "asymmetry": 0.83}, "Se3": {"Vzz_1e21_V_per_m2": -38.8, "asymmetry": 0.48}}}, "ground_state": {"method": "r²SCAN+rVV10", "program": "dft", "energy_above_hull_meV_per_atom": 42, "magnetic_order": "none"}, "notes_on_the_results": {"notes": ["By Löwdin's projections, Ge's p orbital along the axis of Vzz holds 0.76 electrons, and the two across it 0.76 each on average. These counts move charge from anions to cations, so they compare only between sites with like neighbours, and to about 0.03 electron. In our tests an imbalance of under 0.2 electron followed the gradient poorly.", "Where the asymmetry is near 1, Vzz's sign and axis say little."]}, "run_times": {"this_property": ["r²SCAN+rVV10 single point with electric field gradients (12 atoms, 120 k-points): 15 s on 16 vCPUs (Intel Xeon).", "r²SCAN+rVV10 single point (12 atoms, 120 k-points): 25 s on 16 vCPUs (Intel Xeon).", "Together these used 11 vCPU-minutes."]}}